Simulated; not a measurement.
{"formula": "LaCuO2", "space_group": "R-3m", "property": "relaxed structure and ground state", "method": {"name": "PBE+D3", "program": "dft", "in_general": "The crystal is relaxed with density functional theory in a plane-wave PAW code, using PBE+D3, with spin. That is PBE, a GGA functional, with the D3(BJ) correction for dispersion forces. DFT starts from a learned potential's guess (PET-MAD or PET-OMat) where that lies near the starting structure, and from the starting structure too where the guess goes far. A few collinear magnetic orders are tried wherever a moment survives, and the relaxation keeps the starting symmetry unless such an order lowers it. All this is at 0 K, for perfectly ordered crystals, without zero-point energy, spin–orbit coupling or a Hubbard U."}, "values": {"volume_Å3_per_atom": 17.99, "density_g_per_cm3": 5.41, "formation_energy_eV_per_atom": -2.282, "band_gap_eV": 2.5, "least_direct_gap_eV": 2.5, "magnetic_order": "none"}, "structure": {"cell": {"a": 3.834, "c": 16.959}, "sites": [["La", "3a", 0, 0, 0], ["Cu", "3b", 0, 0, 0.5], ["O", "6c", 0, 0, 0.3935]], "relaxed_in": "PBE+D3", "starting_structure": "a measured one from the Crystallography Open Database", "before_relaxation": {"space_group": "R-3m", "cell": {"a": 3.83, "c": 17.1}, "sites": [["La", "3a", 0, 0, 0], ["Cu", "3b", 0, 0, 0.5], ["O", "6c", 0, 0, 0.392]]}}, "measured": ["Measured at an unlisted temperature: a = 3.830 Å and c = 17.100 Å (Haas and Kordes, Zeitschrift für Kristallographie 129, 259, 1969; COD 9008169). The relaxed volume is 0.6% smaller. In the measured cell, the relaxed fractional coordinates put every atom within 0.03 Å of its measured place."], "notes_on_the_results": {"notes": ["Relaxed LaCuO₂: space group R-3m, 4 atoms in the primitive cell, 17.99 Å³ per atom, 5.41 g/cm³", "Neighbours: La has 6 O at 2.44 Å. Cu has 2 O at 1.81 Å (180° apart). O has 1 Cu at 1.81 Å and 3 La at 2.44 Å. The shortest La–Cu distance is 3.59 Å, La–La 3.83 Å and Cu–Cu 3.83 Å.", "Formation energy: −2.282 eV per atom, from double hcp La (space group P6_3/mmc), fcc Cu (space group Fm-3m) and O₂ molecules.", "Magnetism: no moments survive from a start with parallel spins.", "Band gap (PBE+D3): 2.50 eV, direct, at the zone-boundary point k = (0.5, 0, 0.5). The valence bands are as high at the zone-boundary point k = (0, 0, 1.5), to within 0.01 eV. Here k is in the reciprocal axes of the conventional cell."]}, "run_times": {"this_calculation": ["PBE+D3 single point, 2 runs (4 atoms): 4 s (196 k-points, spin-polarised) and 4 s (675 k-points) on 4 vCPUs (AMD EPYC).", "PBE+D3 relaxation (4 atoms, 196 k-points, 5 steps): 4 s on 4 vCPUs (AMD EPYC).", "PBE+D3 single point with band energies, 2 runs (4 atoms, 196 k-points): 3 s (bands at 8 k-points) and 4 s (bands at 99 k-points) on 4 vCPUs (AMD EPYC).", "s-dftd3, D3 dispersion energies at several volumes (4 atoms): 1 s on 4 vCPUs (AMD EPYC).", "Together these used 80 vCPU-seconds."]}}